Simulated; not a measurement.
{"formula": "CaBi2O4", "space_group": "C2/m", "property": "point defect", "of": {"defect": "Bi on Ca's site"}, "method": {"name": "DD-RSH-CAM supercell at one k-point, with the atoms held where r²SCAN left them after a search in PBEsol, and corrected for its size", "program": "VASP 6.6.1, with our DFT code for the band gap and the permittivities, and pydefect 0.10.1 for the correction"}, "notes": ["Charges from +3 to +1 were calculated, in a supercell of 56 atoms whose images lie 9.7 Å apart. There, at one mean-value k-point, away from Γ, VASP relaxed eleven defect structures with PBEsol, and then, with r²SCAN, the best at each charge that the defect held. A relaxation stops, often at its first step in the second functional, once it is predicted to gain under 4 meV more in the first or 8 meV in the second, and that gain is counted. One that runs out of steps may have up to 50 meV left. The size correction (after Kumagai and Oba) uses a static permittivity of 7 to 43 by axis.", "Only the nearest neighbours are listed, so longer bonds may be left out.", "In our tests on nine oxides of Zn, Cd or main-group metals, DD-RSH-CAM's gap was always wider than the measured one, by 0.7 eV on average. So this gap may be too wide, and levels may lie nearer one edge or both than is given."], "caution": "Some of these results are doubtful; see the notes after them.", "values": {"host_band_gap_eV": 3.8, "stable_charges": null, "transition_levels": [{"charges": "+3/+1", "above_valence_band_eV": 1.69, "below_conduction_band_eV": 2.11}, {"charges": "+1/0", "above_valence_band_eV": null, "below_conduction_band_eV": null}]}, "structure": {"cell": {"a": 11.241, "b": 3.519, "c": 6.653, "beta": 112.82}, "sites": [["Ca", "2a", 0, 0, 0], ["Bi", "4i", 0.2131, 0, 0.7294], ["O", "4i", 0.1831, 0, 0.3236], ["O", "4i", 0.368, 0, 0.0434]], "relaxed_in": "r²SCAN", "starting_structure": "a calculated one from the Alexandria database"}, "ground_state": {"method": "r²SCAN", "program": "our DFT code", "energy_above_hull_meV_per_atom": 27, "magnetic_order": "none"}, "notes_on_the_results": {"notes": ["VASP then ran DD-RSH-CAM on three of the defect's structures and on the perfect cell, with the atoms held. Those are the states that were stable in r²SCAN or might become so, and the hybrid hasn't tested any other charge. The valence-band top is the perfect cell's highest level, moved by r²SCAN's step from its k-point to the true top, and the gap of 3.8 eV is DD-RSH-CAM's by our DFT code. These values leave out spin–orbit coupling, which narrows the ground state's gap by 0.07 eV. DD-RSH-CAM's share of exact exchange falls from 100% at short range to 22% at long range, which is the inverse of the crystal's electronic permittivity, and is half way between at 0.4 Å.", "The study in r²SCAN has these doubts. No charge more negative than +1 was calculated. The defect may rearrange again to take more carriers, so which of those are stable isn't known. The hybrid ran only on its structures, so a level beside a charge of 0 isn't settled here either.", "As the Fermi level rises through the gap, the defect's charge seems to go from +3 to +1, then 0. (+3/+1) lies 1.69 eV above the valence-band top and 2.11 eV below the conduction-band bottom. It takes more than one electron at once (negative U), and there the charge +2 lies 0.18 eV higher. (+1/0) isn't settled: at a charge of 0, its electron might trap itself in so polar a crystal, and no distortion that would trap it was calculated. It isn't known whether the defect can turn negative.", "Counting from the valence-band top, the study from r²SCAN's energies, in HSE06's gap of 2.9 eV, has (+3/+1) at 1.12 eV; (+1/0) not settled. That puts (+3/+1) 1.80 eV below HSE06's conduction-band bottom. Not all of that study's levels are settled.", "At a charge of +3, it has 6 O at 2.13 to 2.16 Å, where Ca had 6 O at 2.33 to 2.39 Å. At a charge of +1, it has 6 O at 2.36 to 2.41 Å, where Ca had 6 O at 2.33 to 2.39 Å.", "At a charge of +3, DD-RSH-CAM leaves a force of 0.7 eV/Å, net of any in the perfect cell, on an atom, so that state might gain up to some tenths of an eV by relaxing.", "The remaining notes are on the crystal's structure and ground state.", "The crystal lies 27 meV per atom above another structure of this formula, one from the Materials Project in space group C2/c.", "Without spin–orbit coupling, a wide gap in r²SCAN of an oxide of Bi is typically within about 10% of the measured edge of absorption."], "on_the_method": {"known_error": "This sort of defect wasn't checked systematically, but donors' levels deeper than 0.1 eV were 0.4 eV from measured ones on average, and anion vacancies' 0.2 eV."}}, "run_times": {"this_property": ["Our DFT code, r²SCAN DFPT permittivity and Born charges with their ground state (7 atoms, 120 k-points, further k-points of its own for the field's response): 14 s on 16 vCPUs (AMD EPYC).", "Our DFT code, RPA@r²SCAN dielectric matrix at one q-point with its ground state (7 atoms, 6 k-points, 1,089 empty bands, 150 eV screening cutoff): 12 s on 16 vCPUs (AMD EPYC).", "Our DFT code, DD-RSH-CAM single point (7 atoms, 80 k-points): 31 s on 16 vCPUs (AMD EPYC).", "Our DFT code, DD-RSH-CAM's screened stand-in single point with band energies (7 atoms, 80 k-points, bands at 2 k-points): 39 s on 16 vCPUs (AMD EPYC).", "Our DFT code, r²SCAN single point (7 atoms, 80 k-points): 6 s on 4 vCPUs (AMD EPYC).", "Our DFT code, HSE06 single point with band energies (7 atoms, 80 k-points, bands at 2 k-points): 36 s on 16 vCPUs (AMD EPYC).", "Our DFT code, r²SCAN single point with band energies (7 atoms, 225 k-points, bands at 4 k-points): 9 s on 4 vCPUs (AMD EPYC).", "Our DFT code, r²SCAN DFPT Γ-point phonons, permittivity and Born charges with their ground state (7 atoms, 120 k-points, further k-points of its own for the field's response): 20 s on 16 vCPUs (AMD EPYC).", "pydefect, finite-size charge corrections, 17 runs: 2 to 4 s each on 4 vCPUs, summing to 42 s.", "Its runs, timed or not, include those on the perfect crystal, and the semilocal search for the defect's structures."]}}